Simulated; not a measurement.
{"property": "capture of carriers at a defect's level", "host": "α-quartz SiO₂", "formula": "SiO2", "space_group": "P3_221", "defect": "S on a site of O next to a vacancy of O", "symbol": "S_O–v_O", "level": "(0/-1)", "series": ["Capture at the levels of S_O–v_O in α-quartz SiO₂", "Capture at the (0/-1) level of S_O in α-quartz SiO₂, alone and with a neighbouring defect", "Capture at the (0/-1) level of v_O in α-quartz SiO₂, alone and with a neighbouring defect"], "method": "Every value is calculated by DFT, and not measured, in our plane-wave PAW DFT code. Each is under its method's name: the screened hybrid HSE06; DD-r²SCAN, which is r²SCAN with a share of 1/ε∞ = 0.417 of unscreened exact exchange; the middle-range hybrid HISS; or plain r²SCAN, whose gap is too narrow. The cell has 144 sites, on r²SCAN's lattice, with one mean-value k-point and smooth cutoffs centred on 510 eV (HSE06 and HISS) and 540 eV (DD-r²SCAN and r²SCAN). Each charge's start came from a search of many sites, shapes and spins in r²SCAN and HSE06, on an earlier build. HSE06 relaxed those starts. To find two states that a downhill path joins, one charge's structure is then given the other charge and relaxed. Each method relaxed both states at those spins, and followed each along the line through the minima, with closed shells kept unpolarised. Lower electronic states were searched for at both minima's structures, and not at the other points. The points take a looser SCF tolerance than the default, which moved a test's energy by under 0.2 meV. Where the carrier leaves its orbital on the defect, the difference of the two curves is extended as a straight line. Levels have Kumagai and Oba's correction (Phys. Rev. B 89, 195205), and count from that method's own band edges. The ions beyond the cell are added, as a second vibration that a point charge displaces, to the relaxation energies, Huang–Rhys factors, light, barriers and cross-sections. Cross-sections follow Alkauskas, Yan and Van de Walle (Phys. Rev. B 90, 075202), on each method's anharmonic curves. All take HSE06's electron–phonon coupling with the bands within 26 meV of the edge, uncorrected for the cell's charge, and a point charge's Sommerfeld factor at HSE06's harmonic mean mass. That analysis is by our own code. There is no spin–orbit coupling, dispersion term, vibrational entropy or narrowing of the gap by vibrations.", "lab_check": {"result": "This kind missed most of the marks that were set before it was compared with measurements. Only its levels passed. The figures are HSE06's, mostly for Si, Ge and GaN, and no gate oxide or silicon nitride was checked.", "levels": "Passed in HSE06 and DD-r²SCAN, and missed in the other two. 55 of 57 were found, and missed by 0.13 eV on average (10% of the gap), and by up to 0.67. DD-r²SCAN's missed by 0.13, HISS's by 0.18 and r²SCAN's by 0.28. Differences within a host missed by 0.14 eV, which is 90% of their mean size, though those over 0.2 eV had the right sign in 93% of pairs. The only three in oxides (Ga₂O₃ and ZnO) were all about 0.4 eV too shallow (34 to 71% of their depth). HSE06's gaps of GaN and AlN are 8% too narrow, and the other hybrids' 5 to 16% too wide. Oxides' gaps may be further off.", "relaxation_energies": "Missed. 20 were too large by 0.17 eV on average (53% of the measured mean), as an offset and not a factor, and the other hybrids' were larger still. In GaN about 0.07 eV of that comes from how the measured ones are defined. Changes within a host were good to 28%, and those over 0.1 eV had the right sign in 96% of pairs. Ten phonon energies were 37% too low, largely as they leave out the ions beyond the cell.", "light": "Missed. All 16 energies were too low, by 0.45 eV on average (17%; DD-r²SCAN's missed by 12% and HISS's by 11%) and by up to 1.3 in ZnO, though changes over 0.2 eV within a host all had the right sign. Ten widths in GaN were within 11% on average, but their order was unreliable.", "cross_sections": "Missed badly. 30 of 44 got a value. The 16 that release under three times their relaxation energy were off by a median factor of 10, and by up to 10⁵. The other 14 were off by a median factor of about 6,000, and by up to 10¹⁰ or more, nearly all too low, as were all 7 at attractive centres.", "barriers": "Missed. The cross-sections' own had a value for only 11, which missed by 0.02 eV on average, or as much as their size. Of the 16 classical barriers on the curves, 8 were under 0.1 eV, and the rest were 0.12 to 2.3 eV. So a high barrier or a small cross-section here doesn't show that the real capture is slow."}, "known_error": "A random sample, of 69 levels of 25 defects, was repeated in HSE06 in a cell about twice as large, at one k-point. In gaps over 2 eV the levels moved by 0.3% of the gap on average, the relaxation energies by 1.5% of their mean and the barriers by 5% of theirs. In narrower gaps those were 1.3%, 7% and 27%, the last mostly in a few cases. Cross-sections typically moved under twofold, but at worst by over 10⁵ (in Ge). By the later, fuller set of those repeats, about one in nine distances between the minima, and one in seven Huang–Rhys factors, moved by 10% or more. Searching 26 crossings in all coordinates changed their barriers by about 20% of their mean, and lowered 5 by over 0.1 eV. In a small cell, VASP's HSE06 repeated 172 sums of the two relaxation energies to 0.3% of their mean in the wider gaps, and to 0.5% in the narrower. In one more it ended in another electronic state, and was 55% higher. A barrier that rests on an extended curve is rough. Searching 61 defects again, with three times the random moves, found a lower state at 7 of their 183 stable charges (4%).", "definitions": "Q is the mass-weighted distance along the straight line from the higher charge's minimum (x = 0) to the lower's (x = 1). A charge's relaxation energy is its energy at the other's structure above its own minimum. Its phonon energy is from the cell's curvature along Q about that minimum, and its Huang–Rhys factor counts the phonons in its relaxation. A barrier on the curves is the least classical energy at which the two states meet, with the carrier at its band's edge. Tunnelling or a crossing off the line can make a real activation energy far lower, and a repulsive centre's field adds to it. Marcus's is (released − λ)²/4λ, for the mean relaxation energy λ, where the two are within twofold. A capture is inverted if it releases more than the final charge's relaxation energy. Light's energies are vertical ones, between the level and that band's edge. They're given where they lie in the gap and both charges keep the carrier on the defect, and don't show that it glows. A width is at half height, for a Gaussian. It takes one vibration along the line for all those in the cell, and so is narrower than they would give wherever soft and stiff ones both take part. A cross-section is for direct capture by many phonons alone, into one final structure, and is the coefficient over √(3kT/m), with the density-of-states mass. It leaves out capture through excited or hydrogen-like states, other vibrations, Auger capture and light, so a real one can be far larger. The carrier is taken to be in its band, though many oxides trap holes by themselves. A host's atom between the sites, with an empty site beside it, has sometimes just swung aside by about 1 Å, with its bonds whole. A small v is a vacancy.", "notes_with_values_in_HSE06_unless_they_name_another_method": ["Some of these results are doubtful; see the notes after them."], "band_gap_eV": {"HSE06": 7.82, "DD-r²SCAN": 10.58, "HISS": 8.97, "r²SCAN": 6.61}, "level_above_valence_band_eV": {"HSE06": 7.55, "DD-r²SCAN": 9.4, "HISS": 8.44, "r²SCAN": 6.59}, "distance_between_the_minima_u½Å": {"HSE06": 4.33, "DD-r²SCAN": 4.65, "HISS": 4.49, "r²SCAN": 4.34}, "longest_move_of_an_atom_Å": {"HSE06": 0.42, "DD-r²SCAN": 0.43, "HISS": 0.42, "r²SCAN": 0.44}, "part_of_each_relaxation_energy_from_ions_beyond_the_cell_eV": 0.33, "states": [{"charge": 0, "net_spin_μB": 0, "structure_in_HSE06": "One S lies 0.71 Å from a 2-fold site of O, with 2 Si at 2.09 to 2.10 Å. A 2-fold site of O is empty, 2.36 Å from the S. Of the host's other atoms, these have drawn together: Si–Si from 3.06 to 2.40 Å.", "relaxation_energy_eV": {"HSE06": 1.75, "DD-r²SCAN": 1.85, "HISS": 1.82, "r²SCAN": 1.73}, "phonon_energy_meV": {"HSE06": 26, "DD-r²SCAN": 25, "HISS": 25, "r²SCAN": 25}, "Huang_Rhys_factor": {"HSE06": 58.0, "DD-r²SCAN": 64.0, "HISS": 62.0, "r²SCAN": 58.0}}, {"charge": -1, "net_spin_μB": 1, "structure_in_HSE06": "One S lies 0.67 Å from a 2-fold site of O, with 2 Si at 2.08 to 2.15 Å. A 2-fold site of O is empty, 2.26 Å from the S. Of the host's other atoms, these have drawn together: Si–Si from 3.06 to 2.38 Å.", "relaxation_is_a_rough_one_from_an_extended_curve_in": "HSE06, HISS and r²SCAN", "relaxation_energy_eV": {"HSE06": 1.67, "DD-r²SCAN": 1.55, "HISS": 1.59, "r²SCAN": 1.55}, "phonon_energy_meV": {"HSE06": 27, "DD-r²SCAN": 26, "HISS": 26, "r²SCAN": 26}, "Huang_Rhys_factor": {"HSE06": 53.0, "DD-r²SCAN": 50.0, "HISS": 51.0, "r²SCAN": 49.0}}], "electron_capture": {"reaction": "S_O–v_O(0) + e⁻ → S_O–v_O(-1)", "centre": "neutral", "energy_released_eV": {"HSE06": 0.27, "DD-r²SCAN": 1.18, "HISS": 0.53, "r²SCAN": 0.02}, "barrier_rests_on_an_extended_curve_in": "HSE06, DD-r²SCAN and r²SCAN", "barrier_on_the_curves_eV": {"DD-r²SCAN": 0.04}, "Marcus's_barrier_eV": {"HSE06": 0.3, "DD-r²SCAN": 0.04, "HISS": 0.2, "r²SCAN": 0.4}, "absorbed_light_that_frees_the_carrier_eV": {"HSE06": 2.02, "DD-r²SCAN": 3.04, "HISS": 2.36, "r²SCAN": 1.75}, "doubts_on_the_cross_section": "The coupling along the line is very weak, as it is where symmetry forbids it, so other vibrations, or a band just past the edge, may carry the capture.", "direct_multiphonon_cross_section_at_300_K_cm²": {"HSE06": 1.6e-21, "DD-r²SCAN": 4.7e-17, "HISS": 7.1e-20, "r²SCAN": 2.5e-23}, "its_range_among_the_hybrids_in_decades": 4.5, "in_HSE06": {"coupling_eV_per_u½Å": 0.0026, "coupling_taken_at": "S_O–v_O(-1)", "Sommerfeld_factor_at_300_K": 1.0, "coefficient_at_300_K_cm³_per_s": 2.7e-14, "cross_section_cm²": {"150 K": 1.8e-24, "450 K": 2.5e-20}, "its_activation_energy_near_300_K_eV": 0.2}}, "hole_capture": {"reaction": "S_O–v_O(-1) + h⁺ → S_O–v_O(0)", "centre": "attractive", "energy_released_eV": {"HSE06": 7.55, "DD-r²SCAN": 9.4, "HISS": 8.44, "r²SCAN": 6.59}, "barrier_on_the_curves_eV": {"HSE06": "over 2.5", "DD-r²SCAN": "over 2.5", "HISS": "over 2.5", "r²SCAN": "over 2.5"}, "Marcus's_barrier_eV": {"HSE06": "over 2.5", "DD-r²SCAN": "over 2.5", "HISS": "over 2.5", "r²SCAN": "over 2.5"}, "emitted_light_eV": {"HSE06": 5.8, "DD-r²SCAN": 7.54, "HISS": 6.62, "r²SCAN": 4.85}, "its_width_at_0_K_eV": {"HSE06": 0.64, "DD-r²SCAN": 0.65, "HISS": 0.65, "r²SCAN": 0.64}, "doubts_on_the_cross_section": "In HSE06 the capture releases over three times its relaxation energy, where one vibration gives far too little, and other routes usually take over. An attractive centre often captures much faster through its hydrogen-like states.", "direct_multiphonon_cross_section_at_300_K_cm²": {"HSE06": "under 1e-24", "DD-r²SCAN": "under 1e-24", "HISS": "under 1e-24", "r²SCAN": "under 1e-24"}, "in_HSE06": {"coupling_eV_per_u½Å": 0.011, "coupling_taken_at": "S_O–v_O(-1)", "Sommerfeld_factor_at_300_K": 63.0}}, "agreement_between_methods": {"the_level_lies": {"in the gap's upper half": "HSE06, DD-r²SCAN, HISS and r²SCAN"}, "the_lower_barrier_on_the_curves_is": {"the electron's": "HSE06, DD-r²SCAN, HISS and r²SCAN"}, "the_electron's_capture_is": {"not inverted": "HSE06, DD-r²SCAN, HISS and r²SCAN"}, "the_hole's_capture_is": {"inverted": "HSE06, DD-r²SCAN, HISS and r²SCAN"}, "range_of_λ_among_the_hybrids_as_percent_of_its_mean": 0}, "atoms_in_HSE06": {"orbital_that_takes_the_carrier": "By Löwdin's projections at x = 0.5 and one k-point, which can make like atoms differ, it has 36% on Si1 (mostly p), 32% on Si2 (mostly p), 9% on O3 (mostly p) and 6% on O2 (mostly s), and 2% on the half of the atoms that is furthest from the defect.", "bonds_and_near_distances_that_change_most_Å_from_0_to_-1": ["O3–Si1 1.623 → 1.692", "Si1–S1 2.093 → 2.153", "Si2–O2 1.632 → 1.679", "Si2–O1 1.615 → 1.659", "Si2–O5 1.621 → 1.664", "Si1–O4 1.619 → 1.657"], "shortest_distances_between_a_vacancy's_neighbours_Å": ["Si–Si 2.40 → 2.38 (3.06 in the perfect crystal)"], "columns": "atom | place at x = 0, in Å from the defect's middle | move to x = 1, in Å | moments at x = 0 and 1, in μB | Bader charges likewise", "nearest_atoms": ["S1 | 1.01 0.23 -0.56 | -0.06 0.09 0.12 | 0.00 0.04 | -1.44 -1.46", "Si1 | -0.76 1.04 0.20 | -0.22 0.03 -0.08 | 0.00 0.31 | 2.40 2.05", "Si2 | -1.82 -0.60 1.58 | 0.13 0.01 0.07 | 0.00 0.31 | 2.55 2.22", "O1 | -2.68 -1.73 0.81 | 0.08 -0.01 0.06 | 0.00 0.01 | -1.68 -1.69", "O2 | -0.83 -1.35 2.63 | -0.26 -0.11 0.32 | 0.00 0.06 | -1.68 -1.70", "O3 | -1.61 1.60 -1.07 | 0.09 0.26 -0.22 | 0.00 0.09 | -1.68 -1.69", "O4 | -0.49 2.31 1.17 | -0.15 0.05 -0.07 | 0.00 0.02 | -1.68 -1.69", "O5 | -2.89 0.29 2.41 | 0.03 0.02 0.00 | 0.00 0.02 | -1.68 -1.68", "O6 | -1.49 -3.17 4.50 | 0.06 -0.23 0.18 | 0.00 0.00 | -1.68 -1.68"]}, "curves_in_HSE06": {"columns": "x | Q in u½Å | the cell's energy in eV above its own minimum, of S_O–v_O(0) | of S_O–v_O(-1). Brackets mark a point that the curve leaves out, as one charge's electrons are changing their state there or before it, and a dash one that wasn't obtained.", "points": ["-1.26 | -5.47 | 2.604 | (3.427)", "-0.94 | -4.07 | 1.410 | (2.258)", "-0.63 | -2.72 | 0.612 | (1.481)", "-0.31 | -1.35 | 0.147 | (1.032)", "0.00 | 0.00 | 0.000 | (0.862)", "0.25 | 1.08 | 0.090 | (0.678)", "0.50 | 2.16 | 0.358 | 0.351", "0.75 | 3.25 | 0.800 | 0.095", "1.00 | 4.33 | 1.420 | 0.000", "1.31 | 5.67 | 2.434 | 0.159", "1.60 | 6.91 | 3.618 | 0.608", "1.90 | 8.22 | 5.105 | 1.400", "2.22 | 9.61 | 6.939 | 2.593"]}, "host_crystal": {"primitive_cell_Å": ["4.9192 0.0000 0.0000", "-2.4596 4.2602 0.0000", "0.0000 0.0000 5.4160"], "supercell_matrix": [[-2, 1, 0], [-2, -3, 0], [2, 1, 2]], "nearest_image_Å": 13, "means_over_directions_in_r²SCAN": {"optical_permittivity": 2.4, "static_permittivity": 4.5, "mean_longitudinal_optical_phonon_meV": 124}, "masses_of_one_band_and_valley_in_HSE06": {"electron": {"density_of_states": 0.49, "harmonic_mean": 0.49}, "hole": {"density_of_states": 4.2, "harmonic_mean": 3.0}}}, "notes_on_the_results": {"notes_with_values_in_HSE06_unless_they_name_another_method": ["The search for starts, in HSE06 or r²SCAN, met a state well under its own lowest S_O–v_O(-1), at this charge or another, in which the host had rearranged further or another defect had formed. That state wasn't taken as a start.", "In DD-r²SCAN the carrier changes its orbital on the defect between the minima. The curves keep to one orbital, so barriers beyond that change are less sure.", "A level that involves a strongly relaxed state can depend on the cell. "]}, "run_times": ["HSE06 relaxation and search for lower electronic states in our DFT code, 3 runs (143 atoms): 14 to 23 s each on one H200.", "HSE06 in our DFT code: both charges' relaxations, the points of both curves, and the searches for lower electronic states (143 atoms): 100 s on one H200.", "HSE06 relaxation of the perfect supercell, and band edges in the primitive cell, in our DFT code (144 atoms): 15 s on one H200.", "HSE06 electron–phonon couplings with the band edges in our DFT code (143 atoms): 71 s on one H200.", "DD-r²SCAN in our DFT code: both charges' relaxations, the points of both curves, and the searches for lower electronic states (143 atoms): 157 s on one H200.", "DD-r²SCAN relaxation of the perfect supercell, and band edges in the primitive cell, in our DFT code (144 atoms): 14 s on one H200.", "HISS in our DFT code: both charges' relaxations, the points of both curves, and the searches for lower electronic states (143 atoms): 144 s on one H200.", "HISS relaxation of the perfect supercell, and band edges in the primitive cell, in our DFT code (144 atoms): 24 s on one H200.", "r²SCAN in our DFT code: both charges' relaxations, the points of both curves, and the searches for lower electronic states (143 atoms): 417 s on 32 vCPUs (AMD EPYC).", "r²SCAN relaxation of the perfect supercell, and band edges in the primitive cell, in our DFT code (144 atoms): 10 s on 32 vCPUs (AMD EPYC)."]}